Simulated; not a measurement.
{"formula": "CaCoF5", "space_group": "C2/m", "property": "magnetic ordering temperature, exchange couplings and magnons", "method": {"name": "r²SCAN+U (U = 2.3 eV on Co) fit to collinear orders' energies, with a classical Monte Carlo", "program": "The DFT code and UppASD 6.0.2", "known_error": "On oxides and fluorides with a U it was mostly too low, and came within a quarter of the measured ordering temperature for 7 of 9 in our first test but only 1 of 11 in a second, where it gave 0.1 to 2 times the measured one, and it was far too high for a ferromagnetic iodide."}, "notes": ["The couplings are from the energies of collinear orders, with the relaxed crystal held. 20 runs were made, in cells of up to 28 atoms. The k-meshes have 24 to 48 points.", "The Curie–Weiss temperature is much rougher than an ordering temperature, and can have the wrong sign where couplings compete.", "A coupling's neighbours are the number of such pairs that an atom of its first site has, on average.", "With the same couplings, quantum spins S would have mean-field and Curie–Weiss temperatures (S + 1)/S times as large as these classical ones.", "With a U the couplings and magnons may still be too strong. Classical spins order too low, which can hide that in the temperature.", "The remaining notes are on the crystal's structure and ground state.", "In our tests on five chlorides and bromides, the gap in r²SCAN with a U was up to 1.5 eV too narrow. We have tested no fluoride, whose gap may be several eV too narrow.", "r²SCAN+U can choose the wrong magnetic order, or give one to a crystal that really has none."], "caution": "Some of these results are doubtful; see the notes after them.", "values": {"neel_temperature_K": null, "mean_field_temperature_K": 272, "curie_weiss_temperature_K": -285, "model_keeps_the_order": true, "magnon_bandwidth_meV": 35, "fastest_magnon_speed_km_per_s": 20, "mean_spins_with_what_they_induce_μB": {"Co": 4.0}, "chief_couplings": [{"pair": "Co–Co", "distance_Å": 3.85, "neighbours": 2, "spins": "opposed", "J_meV": -35.2}, {"pair": "Co–Co", "distance_Å": 6.51, "neighbours": 2, "spins": "opposed", "J_meV": -0.7}, {"pair": "Co–Co", "distance_Å": 7.56, "neighbours": 4, "spins": "parallel", "J_meV": -0.15}, {"pair": "Co–Co", "distance_Å": 7.71, "neighbours": 2, "spins": "parallel", "J_meV": -0.5}]}, "structure": {"cell": {"a": 10.341, "b": 3.854, "c": 6.508, "beta": 128.37}, "sites": [["Ca", "2a", 0, 0, 0], ["Co", "2d", 0, 0.5, 0.5], ["F", "2c", 0, 0, 0.5], ["F", "4i", 0.2735, 0, 0.289], ["F", "4i", 0.4896, 0, 0.1899]], "relaxed_in": "r²SCAN+U (U = 2.3 eV on Co)", "starting_structure": "a calculated one from the Open Quantum Materials Database"}, "ground_state": {"method": "r²SCAN+U", "program": "dft", "energy_above_hull_meV_per_atom": 23, "magnetic_order": "antiferromagnetic"}, "notes_on_the_results": {"notes": ["They are fitted to E = −Σ J e·e over pairs of unit vectors, so a positive J favours parallel spins. There are 7 couplings, out to 7.8 Å, which take in those of longer bonds. Of the couplings, 3 are too small to tell from none, and taken as none. The fit misses the energies by 0.07 meV per spin, where those energies span 72 meV per spin.", "All of one atom's couplings add up to: Co +70.2 meV. In such a sum each counts as positive where it favours this order. In the model, parallel spins lie 72 meV per spin above this order, with the structure held.", "In the model this order is stable against every small turn, so no spiral, canting or other order lies lower.", "In a classical Monte Carlo (UppASD) it orders at 34 K, against 272 K in mean field. Its couplings of over a twentieth of the strongest join the spins only into chains. The Monte Carlo's figure then rests on what little holds the order together, and on the shape of the sample that was simulated, so it isn't given as a value. Whether and where the real crystal orders would also depend on quantum fluctuations and on the anisotropy, which is left out.", "The magnons are from linear spin-wave theory without anisotropy. The long waves' speed in the slowest direction couldn't be settled.", "The remaining notes are on the crystal's structure and ground state.", "The crystal's relaxation began in space group P-1 with 7 atoms in the primitive cell, and ended within 0.03 Å of the higher symmetry of space group C2/m.", "The crystal lies 23 meV per atom above another structure of this formula, one from OQMD in space group C2/c."]}, "run_times": {"this_property": ["r²SCAN+U single point, 10 runs (14 atoms, 48 k-points, spin-polarised): 22 to 30 s each on 4 vCPUs (Intel Xeon), summing to 4.4 min.", "r²SCAN+U single point, 10 runs (28 atoms, spin-polarised): from 7 s to 33 s (both of those: 24 k-points) on 16 vCPUs, summing to 2.8 min.", "UppASD, classical Heisenberg Monte Carlo temperature scan with the model's ground state and spin waves (2 spins and 10 couplings per cell, supercells of some thousands of spins): 14 s on 16 vCPUs (Intel Xeon).", "Together these used 66 vCPU-minutes."]}}